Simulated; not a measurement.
{"formula": "C26H26Br2N4O2", "space_group": "P-1", "property": "band gap", "method": {"name": "HSE06, without phonons or spin–orbit coupling, but for the values that name the coupling", "program": "dft", "known_error": ""}, "notes": ["Coordinates of k are in the reciprocal axes of the conventional cell."], "values": {"band_gap_eV": 1.86, "gap_type": "direct", "valence_top_at": "zone-boundary point k = (0.5, −0.5, 0.5)", "conduction_bottom_at": "zone-boundary point k = (0.5, −0.5, 0.5)", "least_direct_gap_eV": 1.86, "band_gap_with_spin_orbit_eV": 1.86}, "structure": {"cell": {"a": 4.651, "b": 7.524, "c": 16.749, "alpha": 95.63, "beta": 91.79, "gamma": 94.7}, "sites": [["C", "2i", 0.0833, 0.0024, 0.4669], ["C", "2i", 0.0884, 0.1542, 0.4137], ["C", "2i", 0.1459, 0.1969, 0.0628], ["C", "2i", 0.196, 0.1548, 0.2109], ["C", "2i", 0.2687, 0.2903, -0.0047], ["C", "2i", 0.282, 0.8803, 0.4311], ["C", "2i", 0.2982, 0.2641, 0.1437], ["C", "2i", 0.3343, 0.2647, 0.6711], ["C", "2i", 0.3458, 0.23, 0.2907], ["C", "2i", 0.3948, 0.2101, 0.9331], ["C", "2i", 0.3823, 0.7156, 0.4444], ["C", "2i", 0.3963, 0.9591, 0.364], ["C", "2i", 0.4204, 0.3581, 0.6074], ["H", "2i", -0.0384, 0.154, 0.216], ["H", "2i", 0.0845, 0.7825, 0.9334], ["H", "2i", 0.1603, 0.0524, 0.0511], ["H", "2i", 0.2567, 0.435, -0.0003], ["H", "2i", 0.2422, 0.0151, 0.1969], ["H", "2i", 0.2665, 0.4063, 0.1587], ["H", "2i", 0.2765, 0.3618, 0.31], ["H", "2i", 0.3053, 0.6447, 0.4934], ["H", "2i", 0.3362, 0.485, 0.5992], ["H", "2i", 0.4088, 0.066, 0.9268], ["H", "2i", 0.4848, 0.2839, 0.8859], ["H", "2i", 0.42, 0.7573, 0.7145], ["H", "2i", 0.4682, 0.7417, 0.8613], ["O", "2i", 0.0485, 0.714, 0.5821], ["N", "2i", 0.2827, 0.1192, 0.3552], ["N", "2i", 0.4167, 0.1067, 0.6862], ["Br", "2i", 0.0854, 0.371, 0.7466]], "relaxed_in": "r²SCAN+rVV10", "starting_structure": "a measured one from the Crystallography Open Database"}, "ground_state": {"method": "r²SCAN+rVV10", "program": "dft", "energy_above_hull_meV_per_atom": 237, "band_gap_eV": 1.28, "magnetic_order": "none"}, "notes_on_the_results": {"notes": ["The conduction bands are as low at the zone-boundary point k = (0.5, −0.5, 0), to within 0.01 eV.", "Spin–orbit coupling doesn't change the gap in r²SCAN on this structure, and so is taken not to change HSE06's.", "The remaining notes are on the crystal's structure and ground state.", "Its volume ends 5% smaller than in the measured structure from which it began. The calculation leaves out thermal and zero-point expansion."]}, "run_times": {"this_property": ["HSE06 single point with band energies (60 atoms, 24 k-points, bands at 4 k-points): 67 s on 32 vCPUs (Intel Xeon).", "r²SCAN single point, 2 runs (60 atoms): 6 s (18 k-points) and 13 s (70 k-points) on 16 vCPUs (AMD EPYC).", "r²SCAN single point with band energies, 2 runs (60 atoms, 18 k-points): 14 s (bands at 67 k-points) and 30 s (bands at 62 k-points) on 16 vCPUs.", "r²SCAN+SOC single point with band energies (60 atoms, 18 k-points, with a search for the band edges over many further k-points): 25 s on 16 vCPUs (AMD EPYC).", "Together these used 59 vCPU-minutes.", "Of these, the runs added for a study of the band edges with spin–orbit coupling (methods run: r²SCAN, r²SCAN+SOC) used 23 vCPU-minutes.", "A calculation may also rest on runs that weren't added for it."]}}